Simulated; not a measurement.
{"property": "adsorption energy", "adsorbate": "MoO2Cl2", "adsorbate_name": "dichlorodioxomolybdenum", "adsorbate_formula": "Cl2MoO2", "surface": "bare Ir(111)", "series": ["Adsorption of compounds of Mo on bare Ir(111), changing the ligands", "Adsorption of MoO2Cl2 on the close-packed faces of bare metals, changing the metal"], "definition": "The energy of the slab with one adsorbate, less those of the relaxed clean slab and the free adsorbate, so that a negative one means binding. It has no zero-point, thermal or spin–orbit term.", "method": "Plane-wave PAW DFT, with a dipole correction and Gaussian smearing of 0.2 eV, extrapolated to none. r²SCAN+rVV10 relaxed the slabs at a cutoff of 570 eV with a shifted 2×2 mesh, and their energies are single points with a shifted 3×3 mesh. rev-vdW-DF2 and vdW-DF2 each relaxed the lowest structure and its references again, with no search of its own (so a looser form may be lower in it) and with the slab scaled to its own lattice, at 510 eV (570 for vdW-DF2). The free adsorbate is in a box, at Γ with 0.01 eV of smearing. The DFT code's cutoffs are the middle of a smooth edge, and its single points have its search for lower electronic states. The slab's runs have no spin, and that with the adsorbate was tested for a magnetic state.", "slab": "The slab was cut from the bulk crystal, with 4 atomic layers. The lowest 2 are held at the bulk's places. Its cell has 64 Ir, and one adsorbate on one side, which is 0.98 per nm².", "search": "The learned potential PET-MAD with D3 and another learned potential proposed poses from 208 starts and 48 further moves. DFT took a few steps in 12 trials, and went on to relax 3. The search was for the whole molecule, and didn't look for its reactions, whose products may lie much lower. Starts were put in contact, so a barrier may lie between the gas and a structure here.", "known_errors": "Against 16 measured energies of NH₃ and small organic molecules on Cu, Ag, Au and Pt, r²SCAN+rVV10 failed our check. It missed them by 0.22 eV on average (31% of their mean), always binding too strongly, and changes between like cases by 0.22 eV (42%). The other methods' errors in the energies were 11% in rev-vdW-DF2, 34% in vdW-DF2 and 55% in RPBE (4 cases). None of those adsorbates had Cl or Mo. Against the RPA on its own structures, on Cu, Ru, Mo and TiN, r²SCAN+rVV10 bound molecules more strongly by 0.42 eV on average (44%, in 38 cases), and atoms and radicals by 0.45 eV (12%, in 17). rev-vdW-DF2 did so by 21% and 13%. In 70 random cases, two searches that were at least as thorough as this one differed by over 0.05 eV in five (by up to 1.2 eV, or about 50%), and in a sixth only one of them found a minimum with the molecule whole. So a lower structure is missed in a few per cent or more. In 25 cases, 1.3 to 2 times the area moved the energy by 0.02 eV on average (1%), and 0.19 at most. On ten metallic faces two more held layers moved CO's and O's energies by 0.06 eV on average (2%), and by 0.13 at most. ", "doubts": ["Some of these results are doubtful; see the notes after them."], "adsorption_energy_eV": {"r²SCAN+rVV10": -2.33, "rev-vdW-DF2": -1.89, "vdW-DF2": null}, "why_null": {"vdW-DF2": "It didn't keep this form in that functional. It is split into ClMoO2 (bonded to the surface's Ir) and Cl (bonded to the surface's Ir). Within the adsorbate 1 Mo–Cl bond opened."}, "lower_product_from_another_start": {"about": "So in r²SCAN+rVV10 the whole adsorbate is at best metastable. The barrier to this wasn't calculated and may be high, and other products may lie lower.", "binding": "It is split into ClMoO2 (bonded to the surface's Ir) and Cl (bonded to the surface's Ir). Within the adsorbate 1 Mo–Cl bond opened.", "energy_from_the_same_zero_eV": {"r²SCAN+rVV10": -2.65, "rev-vdW-DF2": -2.15}}, "in_r²SCAN+rVV10": {"geometry": {"about": "A bond here is a distance within 0.4 Å of the sum of two covalent radii, or 0.3 Å with H.", "binding": "Its Mo is bonded to 2 Ir of the surface; 2 of its Cl are each bonded to 1 Ir of the surface; 1 of its O is bonded to 1 Ir of the surface.", "bonds_to_the_surface": {"adsorbate Mo (which had bonds to 2 Cl and 2 O) to surface Ir": {"ang": [2.45, 3.03], "bond_index_ICOBI": [0.84, 0.13]}, "adsorbate Cl (which had bonds to 1 Mo) to surface Ir": {"ang": [2.38, 2.44], "bond_index_ICOBI": [0.4, 0.31]}, "adsorbate O (which had bonds to 1 Mo) to surface Ir": {"ang": [2.06], "bond_index_ICOBI": [0.4]}}, "height_of_its_lowest_O_over_the_outermost_Ir_ang": 2.1, "its_most_changed_bonds_free_and_adsorbed_ang": {"Mo–Cl": [[2.249, 2.724], [2.249, 2.415]], "Mo–O": [[1.675, 1.803], [1.675, 1.679]]}, "largest_move_in_the_slab_but_for_H_ang": {"Ir": 0.11}, "shortest_distance_to_its_periodic_images_ang": 7.28}, "parts_of_the_energy_eV": {"straining_the_slab": 0.27, "straining_the_adsorbate": 3.77, "joining_the_two_in_those_shapes": -6.37}, "rVV10's_term_within_the_whole_eV": -0.73, "bader_charges_e": {"net_on_the_adsorbate's_atoms": -0.43, "at_its_closest_bonds_before_and_after": {"adsorbate O (which had bonds to 1 Mo)": [-0.75, -0.88], "adsorbate Cl (which had bonds to 1 Mo)": [-0.48, -0.47], "adsorbate Mo (which had bonds to 2 Cl and 2 O)": [2.46, 2.13], "surface Ir": [-0.07, -0.3]}}, "dipole_of_the_free_adsorbate_debye": 1.22, "work_function_clean_and_covered_eV": [5.63, 5.83], "d_band_centre_of_the_clean_site_from_the_fermi_level_eV": {"Ir": -2.32}, "vibrations": {"about": "Harmonic and unscaled. The slab is fixed but for atoms bonded to the adsorbate (unless 6.5 or more times as heavy as their partner), so some modes are partly the slab's. The zero-point change is with all of it fixed. The adsorbed list has only modes with over 12% of their kinetic energy on the adsorbate. Modes against the surface are rough, and those under 100 cm⁻¹ aren't listed.", "free_per_cm": [1036, 1007, 458, 440, 344, 240, 207, 177, 117], "adsorbed_per_cm": [994, 717, 422, 321, 282, 260, 242, 208, 207, 173, 149, 147, 136, 129, 128, 121, 114, 110], "change_of_zero_point_energy_on_adsorption_eV": 0.01}, "other_relaxed_structures": [{"binding": "Its Mo is bonded to 1 Ir of the surface; 2 of its Cl are each bonded to 1 Ir of the surface; 1 of its O is bonded to 1 Ir of the surface.", "closest_bonds": ["adsorbate Mo (which had bonds to 2 Cl and 2 O) to surface Ir, 2.48 Å", "adsorbate Cl (which had bonds to 1 Mo) to surface Ir, 2.38 Å"], "energy_from_the_same_zero_eV": -2.27}], "structure": {"about": "In Å, from the slab's nearest atom, with z along the outward normal.", "cell_ang": [[10.844, 0.0, 0.0], [-5.422, 9.391, 0.0], [0.0, 0.0, 28.0]], "adsorbate": ["Mo 1.93 0.46 2.23", "O 2.65 -0.45 3.44", "O 0.24 -0.15 2.04", "Cl 4.15 2.03 2.35", "Cl 1.04 2.70 2.41"], "nearest_atoms_of_the_slab": ["Ir 0.00 0.00 0.00", "Ir 4.14 2.37 -0.01", "Ir 1.36 2.43 0.00", "Ir 2.80 -0.04 -0.01", "Ir 1.41 -2.38 -0.09", "Ir 0.02 4.75 -0.10", "Ir -1.33 -2.35 -0.09", "Ir 5.48 -0.01 -0.09", "Ir -1.36 2.38 -0.09", "Ir -2.68 0.01 -0.08", "Ir 6.83 2.37 -0.09", "Ir 2.76 4.75 -0.09", "Ir 5.47 4.72 -0.09"]}}, "as_the_other_functionals_relaxed_it": {"rev-vdW-DF2": {"lattice_longer_by_percent": 0.6, "bond_from_its_Mo_to_Ir_ang": 2.48}}, "orbital_levels_from_the_vacuum_eV": {"about": "An empty level within 1.2 eV of the vacuum is left out.", "r²SCAN+rVV10": {"free_adsorbate": {"highest_filled": -8.68, "lowest_empty": -4.51}}}, "notes_on_the_results": {"doubts": ["It counts as whole, but has 1 Mo–Cl bond stretched by over 18%, and so has gone part of the way to a reaction."]}, "runs_below": "They are those on the slab with its adsorbate, and any that ran out of memory. The references' had like inputs, and are left out with their warnings. The first steps were stopped after six on purpose, which the DFT code can call a failure.", "run_times": ["relaxations with a learned potential, and not DFT (69 atoms): 19 s on one shared H100.", "search for poses with the learned potential PET-MAD-S 1.6.0 and D3 (69 atoms): 904 s on 16 vCPUs (AMD EPYC).", "r²SCAN+rVV10 first steps from several poses in the DFT code, 4 runs (69 atoms): 437 to 791 s each on 8 vCPUs (AMD EPYC).", "r²SCAN+rVV10 relaxation (69 atoms): 274 s on 8 vCPUs (AMD EPYC).", "r²SCAN+rVV10 forces at displaced structures, for vibrations, in the DFT code (69 atoms): 4,114 s on 8 vCPUs (AMD EPYC).", "r²SCAN+rVV10 single point (69 atoms): 1,562 s on 16 vCPUs (AMD EPYC).", "r²SCAN+rVV10 single point, 2 runs (69 atoms): 504 to 533 s each on 8 vCPUs (AMD EPYC).", "rev-vdW-DF2 relaxation, 2 runs (69 atoms): 137 to 189 s each on 8 vCPUs (AMD EPYC).", "rev-vdW-DF2 single point, 2 runs (69 atoms): 168 to 182 s each on 8 vCPUs (AMD EPYC).", "vdW-DF2 relaxation, 2 runs (69 atoms): 340 to 438 s each on 8 vCPUs (AMD EPYC).", "vdW-DF2 single point, 2 runs (69 atoms): 213 to 250 s each on 8 vCPUs (AMD EPYC)."]}